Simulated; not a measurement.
{"film": "CoSi2", "face": "CoSi₂(111)", "precursor": "CoCp(CO)2", "co_reactants": ["SiH2Cl2"], "abbreviations": {"CpH": "cyclopentadiene, C5H6", "Cp": "cyclopentadienyl, C5H5"}, "about": "A calculated cycle of thermal atomic layer deposition (ALD), in growth on one face of the film itself, so it says nothing of nucleation on another material. Its values are calculated, and use a measurement only where they say so. The precursor and the process may never have been tried, and volatility wasn't calculated. * marks an adsorbed species, (g) a gas and (s) a solid. Formulas show which atoms are joined, and no multiple bonds.", "caveat": "In rev-vdW-DF2's tests of this slab with Cl, CO and an adatom, a finer k-mesh than the energies' moved an energy of adsorption by up to 0.02 eV (1.6%), a wider cell (where the site was the same) by 0.01 eV (1.2%), and more held layers by 0.09 eV (7.5%), where the percentages are of those energies' mean size.", "series": ["Thermal ALD on CoSi₂(111) with SiH2Cl2, in which the metal's precursor changes", "Thermal ALD on CoSi₂(111) from CoCp(CO)2, in which the co-reactant changes", "Thermal ALD from CoCp(CO)2 and SiH2Cl2, in which the film or its face changes"], "conditions": "CoCp(CO)2 at 10 Pa for 2 s, then SiH2Cl2 at 100 Pa for 10 s, each followed by 5 s in vacuum.", "method": {"slab": "The slab was cut from the crystal at rev-vdW-DF2's lattice (a = 5.349 Å), and is 10.7 Å thick, with its lowest 50% of atoms held and Si outermost. In rev-vdW-DF2 it had the lowest surface energy of 18 endings of 9 low-index faces that aren't polar, each in its smallest cell, at chemical potentials midway between those of the film's equilibria with its two neighbouring solids.", "dft": "Plane-wave PAW DFT in our DFT code. Each adsorbed fragment and each step was calculated alone on a slab about 11 to 14 Å wide. Learned potentials proposed poses and paths, and rev-vdW-DF2 gave the structures and the adsorbates' harmonic vibrations. r²SCAN+rVV10, optB88-vdW and RPBE are single points on those. optB88-vdW is close kin to rev-vdW-DF2, so their agreement shows little. RPBE has no dispersion, and can leave a molecule unbound on those structures, which acts as a false barrier to its landing, so its kinetics means little for bulky precursors.", "network": "The steps were listed by rule: the loss of each ligand, the scissions of small fragments, chosen transfers of H and of ligands, and the ways to volatile products. A step outside that list may be faster. A metal complex or silane that any of our cycles doses is taken only in the pose in which it lands, even where a step makes it on the face. Some have a form that is lower by 0.2 to about 2 eV, so such a step can be far too slow. A larger ligand breaks down only by the one or two routes that a rough search with the learned potential PET-MAD found easiest, and takes H in one order. That choice matters: for one Ru precursor, adding other cycles' carbon fragments cut the growth 7 to 600 times, and the precursor's own deposition thousands of times.", "rates": "Harmonic transition-state theory, on the adsorbates' own modes less a saddle's lowest, with those under 50 cm⁻¹ raised to that, and ideal gases with their full entropy. There's no tunnelling, and equivalent paths count once. Diffusion and a molecule's landing in its adsorbed state are assumed to have no barrier. An atom joins or leaves a solid, with no barrier, as a bare adatom. On a flat face a lone one usually lies well above the solid, so the last ligand may leave more easily at a real step or island. A metal atom can also do so with one of the face's O, as at a kink, and in a further run with one halogen. Either can give etching, which may or may not be real. Where DFT's layers of a compound film's own elements, or of Al or Zn, gather into islands, atoms also pass straight between those and the solids, which can speed etching as well as growth, though a step's values are a lone adatom's. Other atoms first have to leave theirs.", "simulation": "Our own mean-field rate equations, with 15 sites a nm² and nothing fitted to measurements, ran from the clean face for up to 100 cycles. Residues can go on building up for thousands, so even a growth that isn't marked as still changing may later fall, or stop. By-products never return, one with a metal, Si or B but no C or H leaves no faster than its vapour pressure in that functional allows (where it isn't also a reactant, and the calculated solids and 100 Pa of O2 can make it up; RPBE's is often many powers of ten above the others', and can give false etching), and the face keeps its structure. In a cycle, residues stay on top and block the face, and a solid that their chemical potentials favour is only noted. The precursor was also run by itself, on the steps that all its cycles on this face share, and once more with its metal's carbides, nitrides, oxides and phosphides free to grow and one atomic layer of the film within reach. Any carbon of its own can also become graphite, with no barrier, in a third such run, and in no other. In those three its own O, and its N except on a nitride, are crowded as its other fragments are. No other solid has a surface of its own, so the model can miss the growth of an oxide that ends a real window. The cycles ended sooner only where they repeated exactly, or were very slow to integrate. Any others are marked as still changing if their deposit varied by over 5% plus 0.005 atoms a nm² in the last 30, unless they swing. A swing's mean can depend on the time steps. The metal and each calculated compound of the film's two elements can grow, with no barrier to nucleation or to mixing, though a bare metal atom reaches a compound only through its pure solid, and one atomic layer of the earlier film can react in each cycle, or in the whole of a reactant's run by itself. Many windows rest on that depth. Si or B that nothing takes up stays adsorbed, so its dose limits itself by assumption. Bare foreign adatoms that are under 1e-20 a site name no solid, unless the face also holds islands of them, or bare carbon chains.", "crowding": "A fragment's binding weakens as in DFT's layers of it, or of one with the same two or more atoms other than H, and steeply beyond the densest, which a small cell can make too sharp for a large ligand. Any other, and NH3, is raised by the layer's spreading pressure times its van der Waals footprint, and if it's volatile by at most its binding. Any attraction in DFT's layers is left out, unless single atoms gather into islands. A gas with a calculated vapour pressure counts as volatile above 1e-4 Pa, a sharp switch that can itself start or stop the growth. Only this cycle's own layers lend their curves, so another cycle on this face may crowd the same fragment differently. A molecule that may lie on top of the layer takes almost no room, so one that evaporates slowly can pile up past a layer. A metal complex's saddle is raised as its reactants are, and any other by the mean of its two sides. There are no hydrogen bonds between unlike species, so NH3 and H2O are hindered too much. In 5678 of our rev-vdW-DF2 calculations of a fragment or a saddle in a layer of another, made after this rule was chosen, the mean rise was 0.52 eV, and 0.80 eV by this rule, whose mean error was 0.50 eV (77% of the rises' mean size). 40% of those layers were of O, CO, Cl or F, and 75% on pure metals. A full layer can jam, since a step's products need their whole size in it, which can give a false lack of growth. Growth can be very sensitive to those sizes: making one residue 7% smaller cut one cycle's a hundredfold, and giving fragments that differ only in H their own sizes, in place of one, moved some onsets by over 200 K, in several functionals alike. The model also assumes that H crowds only H, that bare metal atoms crowd only each other, that a co-reactant's own O, N, halogen, Si, B, Al or Zn species crowd only each other (but for O beside a halide or oxide precursor), and that all the rest crowd each other. In DFT's layers those groups do crowd each other. The assumption stands in for a real layer's defects and for reactions on top of it, so the groups' amounts can add up to more than a real face holds. One further run has a single group. Where a layer was calculated in two cells, and its lone fragment binds more strongly in the wider one than in the narrower, that gain is left out, as is any smaller repulsion."}, "checks_against_measurements": ["This model missed our pass mark against published processes (70% of each outcome right, and temperatures within 50 K, better than guessing their median and 75% in order). So did an earlier version, whose cases guided its changes. It ran at its own doses, on flat faces, and is fitted to no case, but wasn't built blind to any. Growth counted, self-limited or not, at any temperature that the paper tried, unless one foreign solid stayed favoured. The figures are rev-vdW-DF2's. Its new cases are too few for a pass. Of 6 processes that grew the metal, it grew it in 3, but all of those are just old cases with one more dose. In 6 that grew an oxide or a nitride, it grew no metal, but nothing else either. For 7 precursors, its temperatures of decomposition were a mean 219 K from the published ones (42% of the absolute temperature; +162 K with its sign), or 120 K (23%; +40 K) if their carbon can become graphite, against 85 K for guessing their median. Many of the published ones are only upper bounds, and one is disputed. On the old cases, which are no test of the changes, it grew the metal in 19 of the 24 that did (RPBE in 4, and rev-vdW-DF2 in 2 if every adsorbate crowds every other), and wrongly in 3 of the 11 that didn't. It was off by 78 K (16%; +58 K) in 18 lowest reported temperatures of growth, against 47 K for guessing, and by 267 K (50%; +255 K) in 8 of decomposition, or 126 K (24%; +37 K) with graphite, against 86 K. Temperatures outside 50 to 650 °C count as those ends, and without graphite 9 of the 15 precursors didn't decompose below 650 °C. Most of the processes that grew the metal burn the ligands of Ru, Rh or Ir, and none confirms the model's growth from a chloride, or of a silicide or an aluminide.", "Against the tabulated enthalpies of 26 whole reactions of 12 precursors (halides, carbonyls and RuO₄), for each molecule of precursor, the mean absolute error was 1.57 eV (47% of the mean size) in rev-vdW-DF2, 1.59 (47%) in r²SCAN+rVV10, 1.94 (57%) in optB88-vdW and 1.76 (52%) in RPBE. Every one was too far uphill in every method, so the methods' spread doesn't show this error. VASP repeated three of them in all but RPBE, and was a further 0.05 to 0.36 eV uphill (2% to 13% of the error). In rev-vdW-DF2, 93 differences between them of over 0.3 eV (5.1 on average) were 15% off, and 95% had the right sign. So rev-vdW-DF2 missed our pass mark (0.5 eV and 15%). For 3 that burn two precursors' ligands, the mean absolute error was 5.53 eV (8.9% of the mean size) in rev-vdW-DF2, 4.46 (7.1%) in r²SCAN+rVV10, 5.67 (9.1%) in optB88-vdW and 4.88 (7.8%) in RPBE. So rev-vdW-DF2 missed our pass mark (the same).", "Against 15 barriers of small molecules on Ru, Rh, Ir and NiAl, derived from measurements (three are those of functionals that match molecular beams, one of them RPBE), the mean absolute error was 0.41 eV (46% of the mean size) in rev-vdW-DF2, 0.50 (55%) in r²SCAN+rVV10, 0.35 (39%) in optB88-vdW and 0.16 (18%) in RPBE. On average rev-vdW-DF2 put the 7 from the gas 0.56 eV (77%) too low, the 5 splittings on the surface 0.29 eV (31%) too low and the 3 recombinations 0.28 eV (22%) too high. In rev-vdW-DF2, 29 differences between them of over 0.2 eV (0.87 on average) were 58% off, and 86% had the right sign. So rev-vdW-DF2 missed our pass mark (0.2 eV and 25%, with differences under 50% off and 85% right in sign). RPBE met it. Trends between faces are barely tested. No measured case had a halogen, a precursor or a large ligand, or was on Mo or a silicide.", "Against 9 binding energies of H, O and small molecules on Ru, Rh and Ir, derived from measurements, the mean absolute error was 0.33 eV (29% of the mean size) in rev-vdW-DF2, 0.49 (43%) in r²SCAN+rVV10, 0.33 (29%) in optB88-vdW and 0.29 (25%) in RPBE. In rev-vdW-DF2, all of them were too strong. RPBE's error is mostly that of NH₃ and two alkanes, which it binds too weakly or not at all. In rev-vdW-DF2, 7 differences between them of over 0.2 eV (0.61 on average) were 25% off, and 100% had the right sign. So rev-vdW-DF2 missed our pass mark (0.2 eV and 25%, with differences under 50% off and 85% right in sign). Trends between faces are barely tested. No measured case had a halogen, a precursor or a large ligand, or was on Mo or a compound."], "this_network": {"fragments": 83, "steps": {"with a saddle": 116, "with no saddle on their lowest proposed path": 3, "with an estimated top": 2, "dropped, since a fragment of theirs falls apart by itself": 2}, "layers": 18}, "how_steps_are_given": "Each functional's list is the reaction energy and the barrier (electronic, in eV), and log10 of the rate constant per second at 200, 300 and 400 °C. All are for the bare face, and count from reactants that lie apart, so crowding changes them. A rate is the constant times each reactant's coverage, and a landing's is for one site at its dose's pressure. The bonds and the prefactor are rev-vdW-DF2's, and the prefactor goes with the electronic barrier at 300 °C. The lists of fastest steps rank only scissions, chosen transfers and desorption, and not additions or most other reverse steps, which may be faster.", "cycle": {"simulation": "rev-vdW-DF2's at 400 °C", "outcome": "self-limited growth, with solid C favoured", "its last cycle's balance for each Co atom, to two figures, without traces but with side reactions, which an endless supply of gas can make huge": "CoCp(CO)2(g) + 29 SiH2Cl2(g) → 0.96 CoSi2(s) + 0.042 CoSi(s) + 27 SiCl2(g) + 2.5 C2H2(g) + 2 CO(g) + 27 H2(g) + 3.9 HCl(g)", "route": "One closed route along that cycle's net flows, for one unit of CoSi2. Others run beside it, so its net reaction needn't be the balance.", "net": {"reaction": "CoCp(CO)2(g) + 3 SiH2Cl2(g) → CoSi2(s) + SiCl2(g) + 5/2 C2H2(g) + 2 CO(g) + H2(g) + 4 HCl(g)", "electronic energy, and free energy at 200, 300 and 400 °C with each gas at 1 bar, in eV": {"rev-vdW-DF2": [9.79, 4.94, 4.03, 3.11], "r²SCAN+rVV10": [10.65, 5.79, 4.88, 3.97], "optB88-vdW": [9.99, 5.13, 4.22, 3.31], "RPBE": [9.26, 4.41, 3.5, 2.58]}, "agreement": "The functionals agree on the sign at 300 °C, where they differ by up to 1.38 eV, or 33% of its mean size.", "by_other_methods": {"about": "Enthalpy at 298 K, partly from measurement. The gases and the solid's free atoms are in each method, in Gaussians, with rev-vdW-DF2's vibrations. The atoms condense by their elements' measured enthalpies of sublimation (CRC Handbook, 2000), and a compound forms from its elements in rev-vdW-DF2. It has no spin–orbit coupling, whose lowering of a heavy atom would put deposition further downhill. No rate or simulation uses it. Against the tabulated enthalpies of 12 reductions of gaseous halides and oxides by H₂, the mean absolute error was 0.46 eV (20% of the mean size) in ωB97M-V, 0.55 (23%) in ωB97M(2) and 0.35 (15%) in CCSD(T). So ωB97M-V missed our pass mark (0.5 eV and 15%). On the 26 reactions by which the slabs' methods were checked, the mean absolute error was 0.72 eV (21% of the mean size) in ωB97M-V, 0.85 (25%) in ωB97M(2) and 0.32 (9.4%) in CCSD(T). On the 3 that burn ligands, the mean absolute error was 1.68 eV (2.7% of the mean size) in ωB97M-V, 1.68 (2.7%) in ωB97M(2) and 0.32 (2.1%) in CCSD(T) (on the 1 that gave a value). No scored case had Rh or Ir. The double hybrid ωB97M(2) can break down on Ni and Co complexes: it gives 4.0 eV for Ni(CO)4 → Ni + 4 CO, over twice CCSD(T)'s 1.9. No scored case had Co.", "enthalpy_at_25_°C_eV": {"ωB97M-V": 7.58, "ωB97M(2)": 10.52}}}, "doses": [{"dose": "CoCp(CO)2", "sum": "CoCp(CO)2(g) + 2 Si* → CoSi2(s) + cyclo[CCCHCHCH]* + 2 CO(g) + H2(g)", "steps": [{"step": "CoCp(CO)2(g) → CoCp(CO)2*", "rev-vdW-DF2": [-1.32, 0.0, 3.8, 3.7, 3.7], "r²SCAN+rVV10": [-1.62, 0.0, 3.8, 3.7, 3.7], "optB88-vdW": [-1.33, 0.0, 3.8, 3.7, 3.7], "RPBE": [0.05, 0.05, -2.9, -2.6, -2.3]}, {"step": "CoCp(CO)2* → Co(CO)2* + (Cp)*", "note": "Its top is the highest of several saddles.", "rev-vdW-DF2": [-0.91, 0.69, 6.7, 7.9, 8.7], "r²SCAN+rVV10": [-1.05, 0.84, 5.1, 6.5, 7.5], "optB88-vdW": [-0.71, 0.72, 6.3, 7.5, 8.4], "RPBE": [-0.79, 0.81, 5.4, 6.8, 7.7], "bonds_at_the_saddle": "Co–C 2.05 Å", "log10_prefactor": 13.9}, {"step": "(Cp)* → cyclo[CCHCHCHCH]* + H*", "rev-vdW-DF2": [-0.11, 0.85, 5.9, 7.3, 8.3], "r²SCAN+rVV10": [-0.14, 0.95, 4.9, 6.4, 7.6], "optB88-vdW": [-0.13, 0.81, 6.3, 7.7, 8.6], "RPBE": [-0.15, 0.66, 7.9, 9.0, 9.7], "bonds_at_the_saddle": "C–H 1.58 Å", "log10_prefactor": 14.8}, {"step": "cyclo[CCHCHCHCH]* → cyclo[CCCHCHCH]* + H*", "rev-vdW-DF2": [0.09, 1.04, 3.2, 4.9, 6.1], "r²SCAN+rVV10": [0.01, 1.05, 3.1, 4.8, 6.0], "optB88-vdW": [0.13, 1.12, 2.4, 4.2, 5.5], "RPBE": [0.18, 1.0, 3.7, 5.3, 6.4], "bonds_at_the_saddle": "C–H 1.66 Å", "log10_prefactor": 14.1}, {"step": "Co(CO)2* → Co(CO)* + CO*", "rev-vdW-DF2": [-0.4, 0.05, 12.1, 12.2, 12.3], "r²SCAN+rVV10": [-0.49, 0.02, 12.4, 12.5, 12.5], "optB88-vdW": [-0.44, 0.04, 12.3, 12.4, 12.4], "RPBE": [-0.55, 0.03, 12.4, 12.5, 12.5], "bonds_at_the_saddle": "Co–C 2.34 Å", "log10_prefactor": 12.7}, {"step": "Co(CO)* → Co* + CO*", "rev-vdW-DF2": [0.49, 1.57, -4.2, -1.3, 0.8], "r²SCAN+rVV10": [0.19, 1.36, -1.9, 0.6, 2.4], "optB88-vdW": [0.54, 1.58, -4.2, -1.3, 0.7], "RPBE": [0.53, 1.61, -4.5, -1.6, 0.5], "bonds_at_the_saddle": "Co–C 4.01 Å", "log10_prefactor": 12.5}, {"step": "CO* → CO(g)", "times": "2", "rev-vdW-DF2": [1.53, 1.53, 0.5, 3.1, 5.0], "r²SCAN+rVV10": [1.75, 1.75, -1.9, 1.2, 3.3], "optB88-vdW": [1.45, 1.45, 1.3, 3.9, 5.6], "RPBE": [1.16, 1.16, 4.4, 6.4, 7.7], "log10_prefactor": 16.6}, {"step": "2 H* → H2*", "rev-vdW-DF2": [0.66, 1.22, 1.5, 3.9, 5.5], "r²SCAN+rVV10": [0.96, 1.37, -0.1, 2.6, 4.4], "optB88-vdW": [0.55, 1.17, 2.0, 4.3, 5.9], "RPBE": [0.55, 1.21, 1.6, 3.9, 5.6], "bonds_at_the_saddle": "H–H 0.77 Å", "log10_prefactor": 14.6}, {"step": "H2* → H2(g)", "rev-vdW-DF2": [0.05, 0.05, 11.2, 11.2, 11.1], "r²SCAN+rVV10": [0.04, 0.04, 11.3, 11.3, 11.2], "optB88-vdW": [0.06, 0.06, 11.1, 11.1, 11.0], "RPBE": [-0.01, 0.0, 11.9, 11.7, 11.6], "log10_prefactor": 11.6}, {"step": "Co* → Co(s)", "reaction_energy_eV": {"rev-vdW-DF2": 0.24, "r²SCAN+rVV10": 0.29, "optB88-vdW": 0.21, "RPBE": 0.38}}, {"step": "1/2 Co(s) + Si* → 1/2 CoSi2(s)", "times": "2", "reaction_energy_eV": {"rev-vdW-DF2": -0.63, "r²SCAN+rVV10": -0.51, "optB88-vdW": -0.66, "RPBE": -0.47}}]}, {"dose": "SiH2Cl2", "sum": "cyclo[CCCHCHCH]* + 3 SiH2Cl2(g) → SiCl2(g) + 5/2 C2H2(g) + 4 HCl(g) + 2 Si*", "steps": [{"step": "cyclo[CCCHCHCH]* → CHCHCHCC*", "rev-vdW-DF2": [0.66, 1.59, -3.0, -0.1, 1.9], "r²SCAN+rVV10": [0.57, 1.63, -3.4, -0.5, 1.6], "optB88-vdW": [0.65, 1.52, -2.2, 0.5, 2.4], "RPBE": [0.66, 1.55, -2.6, 0.2, 2.2], "bonds_at_the_saddle": "C–C 2.51 Å", "log10_prefactor": 13.9}, {"step": "CHCHCHCC* → CHCHCH* + C2*", "rev-vdW-DF2": [0.57, 1.18, 0.9, 3.1, 4.6], "r²SCAN+rVV10": [0.48, 1.24, 0.3, 2.6, 4.1], "optB88-vdW": [0.54, 1.16, 1.2, 3.3, 4.7], "RPBE": [0.58, 1.24, 0.3, 2.5, 4.1], "bonds_at_the_saddle": "C–C 2.07 Å", "log10_prefactor": 13.5}, {"step": "SiH2Cl2(g) → SiH2Cl2*", "times": "3", "rev-vdW-DF2": [-0.35, 0.0, 4.9, 4.9, 4.7], "r²SCAN+rVV10": [-0.36, 0.0, 4.9, 4.9, 4.8], "optB88-vdW": [-0.44, 0.0, 4.9, 4.9, 4.8], "RPBE": [0.18, 0.18, -0.3, 0.2, 0.7]}, {"step": "SiH2Cl2* → SiHCl2* + H*", "times": "3", "rev-vdW-DF2": [-1.04, 0.35, 8.9, 9.4, 9.9], "r²SCAN+rVV10": [-1.28, 0.26, 9.8, 10.2, 10.5], "optB88-vdW": [-0.88, 0.4, 8.2, 8.9, 9.4], "RPBE": [-0.76, 0.36, 8.7, 9.3, 9.7], "bonds_at_the_saddle": "Si–H 1.52 Å", "log10_prefactor": 12.5}, {"step": "SiHCl2* → SiHCl* + Cl*", "times": "3", "rev-vdW-DF2": [-0.01, 0.22, 10.3, 10.7, 11.0], "r²SCAN+rVV10": [-0.2, 0.17, 10.8, 11.2, 11.4], "optB88-vdW": [0.07, 0.25, 10.0, 10.5, 10.8], "RPBE": [0.02, 0.24, 10.1, 10.6, 10.9], "bonds_at_the_saddle": "Cl–Si 2.71 Å", "log10_prefactor": 12.7}, {"step": "CHCHCH* → C2H2* + CH*", "rev-vdW-DF2": [0.71, 1.32, -0.7, 1.6, 3.3], "r²SCAN+rVV10": [0.56, 1.36, -1.2, 1.2, 3.0], "optB88-vdW": [0.77, 1.34, -1.0, 1.4, 3.1], "RPBE": [0.85, 1.35, -1.1, 1.3, 3.0], "bonds_at_the_saddle": "C–C 2.37 Å", "log10_prefactor": 13.2}, {"step": "SiHCl* → SiCl* + H*", "times": "3", "rev-vdW-DF2": [-0.13, 0.88, 4.6, 6.2, 7.2], "r²SCAN+rVV10": [-0.38, 0.92, 4.3, 5.9, 7.0], "optB88-vdW": [0.04, 0.96, 3.9, 5.5, 6.7], "RPBE": [-0.29, 0.88, 4.7, 6.2, 7.3], "bonds_at_the_saddle": "Si–H 1.97 Å", "log10_prefactor": 13.9}, {"step": "SiCl* → Cl* + Si*", "times": "2", "rev-vdW-DF2": [0.26, 0.64, 6.3, 7.5, 8.3], "r²SCAN+rVV10": [0.38, 0.96, 2.9, 4.7, 6.0], "optB88-vdW": [0.25, 0.52, 7.6, 8.6, 9.2], "RPBE": [0.49, 0.93, 3.3, 5.0, 6.2], "bonds_at_the_saddle": "Si–Cl 3.12 Å", "log10_prefactor": 13.2}, {"step": "SiCl* + Cl* → SiCl2*", "rev-vdW-DF2": [-0.04, 0.68, 6.0, 7.2, 8.1], "r²SCAN+rVV10": [0.22, 1.02, 2.3, 4.2, 5.5], "optB88-vdW": [-0.2, 0.53, 7.6, 8.5, 9.2], "RPBE": [0.05, 0.82, 4.5, 6.0, 7.1], "bonds_at_the_saddle": "Si–Cl 2.74 Å", "log10_prefactor": 13.2}, {"step": "SiCl2* → SiCl2(g)", "rev-vdW-DF2": [2.25, 2.25, -6.1, -2.1, 0.6], "r²SCAN+rVV10": [2.75, 2.75, -11.4, -6.5, -3.1], "optB88-vdW": [2.19, 2.19, -5.4, -1.5, 1.1], "RPBE": [1.6, 1.6, 0.9, 3.6, 5.5], "log10_prefactor": 17.7}, {"step": "C2* + H* → CHC*", "rev-vdW-DF2": [-0.5, 0.94, 3.5, 5.1, 6.3], "r²SCAN+rVV10": [-0.44, 1.02, 2.5, 4.4, 5.7], "optB88-vdW": [-0.48, 1.0, 2.8, 4.6, 5.9], "RPBE": [-0.51, 0.93, 3.5, 5.2, 6.4], "bonds_at_the_saddle": "C–H 1.36 Å", "log10_prefactor": 13.4}, {"step": "CHC* + H* → C2H2*", "rev-vdW-DF2": [-0.89, 0.84, 4.1, 5.7, 6.7], "r²SCAN+rVV10": [-0.87, 0.99, 2.5, 4.3, 5.6], "optB88-vdW": [-0.92, 0.82, 4.3, 5.8, 6.9], "RPBE": [-0.88, 0.91, 3.4, 5.0, 6.2], "bonds_at_the_saddle": "C–H 1.81 Å", "log10_prefactor": 13.0}, {"step": "2 CH* → C2H2*", "times": "1/2", "rev-vdW-DF2": [-1.77, 0.31, 10.4, 11.0, 11.3], "r²SCAN+rVV10": [-1.72, 0.69, 6.4, 7.6, 8.5], "optB88-vdW": [-1.86, 0.16, 12.0, 12.3, 12.4], "RPBE": [-1.93, 0.04, 13.0, 13.1, 13.1], "bonds_at_the_saddle": "C–C 2.70 Å", "log10_prefactor": 13.7}, {"step": "C2H2* → C2H2(g)", "times": "5/2", "rev-vdW-DF2": [2.49, 2.49, -8.4, -3.9, -0.8], "r²SCAN+rVV10": [2.83, 2.83, -12.0, -6.9, -3.3], "optB88-vdW": [2.39, 2.39, -7.4, -3.1, 0.0], "RPBE": [1.85, 1.85, -1.5, 1.7, 4.0], "log10_prefactor": 18.0}, {"step": "Cl* + H* → HCl*", "times": "4", "rev-vdW-DF2": [1.07, 1.29, 0.7, 3.0, 4.7], "r²SCAN+rVV10": [1.38, 1.6, -2.5, 0.3, 2.4], "optB88-vdW": [1.01, 1.28, 0.9, 3.1, 4.8], "RPBE": [0.81, 1.18, 1.9, 4.0, 5.5], "bonds_at_the_saddle": "Cl–H 1.49 Å", "log10_prefactor": 14.4}, {"step": "HCl* → HCl(g)", "times": "4", "rev-vdW-DF2": [0.22, 0.22, 12.0, 12.2, 12.4], "r²SCAN+rVV10": [0.22, 0.22, 12.0, 12.3, 12.4], "optB88-vdW": [0.25, 0.25, 11.6, 12.0, 12.2], "RPBE": [0.0, 0.0, 13.0, 13.1, 13.1], "log10_prefactor": 14.2}]}]}, "competing_reactions": {"fastest_steps_of_each_reactant_and_ligand": {"CoCp(CO)2*": [{"step": "CoCp(CO)2* → Co(CO)2* + (Cp)*", "values": "as above"}, {"step": "CoCp(CO)2* → CoCp(CO)2(g)", "rev-vdW-DF2": [1.32, 1.32, 5.0, 7.3, 8.9], "r²SCAN+rVV10": [1.62, 1.62, 1.8, 4.7, 6.6], "optB88-vdW": [1.33, 1.33, 5.0, 7.3, 8.9], "RPBE": [-0.05, 0.0, 13.0, 13.1, 13.1], "log10_prefactor": 18.9}, {"step": "CoCp(CO)2* → Co(cyclo[CCHCHCHCH])(CO)2* + H*", "rev-vdW-DF2": [-0.03, 0.79, 5.6, 6.8, 7.7], "r²SCAN+rVV10": [-0.16, 0.64, 7.2, 8.1, 8.8], "optB88-vdW": [0.01, 0.96, 3.8, 5.3, 6.4], "RPBE": [0.11, 1.02, 3.1, 4.8, 5.9], "bonds_at_the_saddle": "C–H 1.38 Å", "log10_prefactor": 13.8}], "SiH2Cl2*": [{"step": "SiH2Cl2* → SiH2Cl2(g)", "rev-vdW-DF2": [0.35, 0.35, 12.5, 13.0, 13.1], "r²SCAN+rVV10": [0.36, 0.36, 12.4, 12.9, 13.1], "optB88-vdW": [0.44, 0.44, 11.6, 12.2, 12.6], "RPBE": [-0.18, 0.0, 13.0, 13.1, 13.1], "log10_prefactor": 16.1}, {"step": "SiH2Cl2* → SiHCl2* + H*", "values": "as above"}, {"step": "SiH2Cl2* → SiH2Cl* + Cl*", "rev-vdW-DF2": [-0.74, 0.79, 3.9, 5.3, 6.3], "r²SCAN+rVV10": [-0.97, 0.86, 3.2, 4.7, 5.8], "optB88-vdW": [-0.59, 0.88, 3.0, 4.5, 5.6], "RPBE": [-0.4, 1.01, 1.5, 3.3, 4.6], "bonds_at_the_saddle": "Si–Cl 2.27 Å", "log10_prefactor": 12.2}], "(Cp)*": [{"step": "(Cp)* → cyclo[CCHCHCHCH]* + H*", "values": "as above"}, {"step": "(Cp)* → CHCHCHCHCH*", "rev-vdW-DF2": [-0.07, 0.92, 3.6, 5.2, 6.3], "r²SCAN+rVV10": [-0.16, 0.93, 3.4, 5.1, 6.2], "optB88-vdW": [-0.09, 0.93, 3.5, 5.1, 6.2], "RPBE": [0.03, 1.0, 2.7, 4.5, 5.7], "bonds_at_the_saddle": "C–C 2.15 Å", "log10_prefactor": 13.2}], "CO*": [{"step": "CO* → CO(g)", "values": "as above"}, {"step": "CO* → C* + O*", "rev-vdW-DF2": [1.48, 2.15, -10.5, -6.6, -3.9], "r²SCAN+rVV10": [1.55, 2.27, -11.8, -7.7, -4.8], "optB88-vdW": [1.4, 2.08, -9.8, -6.0, -3.3], "RPBE": [1.83, 2.54, -14.7, -10.0, -6.8], "bonds_at_the_saddle": "C–O 1.89 Å", "log10_prefactor": 12.3}]}, "the_precursor_alone": {"about": "One dose and purge of the precursor on the clean face at 400 °C, in rev-vdW-DF2's simulation.", "gases_given_off_less_taken_up_per_nm2": {"CO(g)": 7.3, "CoCp(CO)2(g)": -3.6, "H2(g)": 3.6, "C2H2(g)": 0.11, "CpH(g)": 0.012}, "left_on_each_nm2": {"cyclo[CCCHCHCH]*": 3.6, "Si*": 1.3}, "one_of_its_routes": "CoSi2(s) + CoCp(CO)2(g) → 2 CoSi(s) + cyclo[CCCHCHCH]* + 2 CO(g) + H2(g)", "steps": [{"step": "CoCp(CO)2(g) → CoCp(CO)2*", "values": "as above"}, {"step": "CoCp(CO)2* → Co(CO)2* + (Cp)*", "values": "as above"}, {"step": "(Cp)* → cyclo[CCHCHCHCH]* + H*", "values": "as above"}, {"step": "cyclo[CCHCHCHCH]* → cyclo[CCCHCHCH]* + H*", "values": "as above"}, {"step": "Co(CO)2* → Co(CO)* + CO*", "values": "as above"}, {"step": "Co(CO)* → Co* + CO*", "values": "as above"}, {"step": "CO* → CO(g)", "times": "2", "values": "as above"}, {"step": "2 H* → H2*", "values": "as above"}, {"step": "H2* → H2(g)", "values": "as above"}, {"step": "Co* → Co(s)", "values": "as above"}, {"step": "CoSi2(s) → CoSi(s) + Si*", "times": "2", "reaction_energy_eV": {"rev-vdW-DF2": 0.13, "r²SCAN+rVV10": 0.12, "optB88-vdW": 0.24, "RPBE": -0.01}}, {"step": "1/2 Co(s) + Si* → 1/2 CoSi2(s)", "times": "2", "values": "as above"}]}, "by_thermodynamics": {"about": "Each reactant's most favourable overall reaction by itself or with the film, whatever its rate, among the calculated solids and this network's gases, by rev-vdW-DF2's free energy at 300 °C.", "CoCp(CO)2": {"reaction": "9 CoSi2(s) + CoCp(CO)2(g) → 10 CoSi(s) + SiO2(s) + 7 SiC(s) + 5/2 H2(g)", "electronic energy, and free energy at 200, 300 and 400 °C with each gas at 1 bar, in eV": {"rev-vdW-DF2": [-9.93, -10.2, -10.16, -10.11], "r²SCAN+rVV10": [-10.56, -10.84, -10.8, -10.74], "optB88-vdW": [-10.26, -10.53, -10.5, -10.44], "RPBE": [-6.83, -7.1, -7.07, -7.01]}, "agreement": "The functionals agree on the sign at 300 °C, where they differ by up to 3.73 eV, or 39% of its mean size."}, "SiH2Cl2": {"reaction": "SiH2Cl2(g) → 1/2 Si(s) + 1/2 SiCl4(g) + H2(g)", "electronic energy, and free energy at 200, 300 and 400 °C with each gas at 1 bar, in eV": {"rev-vdW-DF2": [-0.11, -0.29, -0.31, -0.35], "r²SCAN+rVV10": [-0.09, -0.27, -0.3, -0.33], "optB88-vdW": [-0.08, -0.26, -0.29, -0.32], "RPBE": [0.05, -0.13, -0.16, -0.19]}, "agreement": "The functionals agree on the sign at 300 °C, where they differ by up to 0.15 eV, or 57% of its mean size."}}, "decomposition_in_the_gas": {"method": "Single points in Gaussian bases in our DFT code, on PBE0-D3(BJ) structures, for the single steps that a search with the learned potential OrbMol-v2 found likeliest. Saddles have transition-state theory's rates, and bonds that break without one a ceiling, from rejoining at every collision. The rates are for 10 Pa of the vapour in 100 Pa of N2, and are forward ones alone, so less is lost where the products rejoin. Surfaces, chains and routes of several steps aren't counted, and can be far faster. Against 5 measured rates of silanes' and aluminium alkyls' eliminations at high pressure, the rates were off by a mean factor of 18.1 in ωB97M-V, 19.8 in PBE0-D3(BJ) and 86.0 in r²SCAN-D4. As free-energy barriers, in ωB97M-V, 8 differences between them of over 0.2 eV (0.68 on average) were 29% off, and 100% had the right sign. So ωB97M-V missed our pass mark (tenfold, with differences under 50% off and 85% right in sign). No transition metal's rate was checked, nor the slowing at low pressure. These rates aren't in the simulation.", "CoCp(CO)2": {"fastest_at_400_°C": "CoCp(CO)2 → CoCp(CO) + CO", "doubts": ["Some of these results are doubtful; see the notes after them."], "log10 of a ceiling on the calculated channels' forward rate per second at 200, 300 and 400 °C": {"ωB97M-V": [4.1, 5.4, 6.0], "PBE0-D3(BJ)": [2.8, 4.5, 5.5], "r²SCAN-D4": [-2.6, 1.0, 3.4], "ωB97M(2)": [-14.5, -8.8, -4.8], "CCSD(T)": [-1.1, 2.2, 4.2]}, "notes_on_the_results": {"doubts": ["The fastest channel, CoCp(CO)2 → CoCp(CO) + CO, needs a change of spin, so its real rate may be lower by many powers of ten.", "ωB97M-V's energy of CoCp(CO)2 → CoCp(CO) + CO is 66 kJ/mol below CCSD(T)'s 187 (both electronic), so the main value is unsure.", "The energy of CoCp(CO)2 → CoCp(CO) + CO by ωB97M(2) lies 108 kJ/mol outside the other functionals' 121 to 201 (all electronic). Either side may be wrong."]}}, "SiH2Cl2": {"fastest_at_400_°C": "SiH2Cl2 → SiHCl + HCl", "log10 of the calculated channels' forward rate per second at 200, 300 and 400 °C": {"ωB97M-V": [-18.9, -13.3, -9.4], "PBE0-D3(BJ)": [-17.4, -12.1, -8.4], "r²SCAN-D4": [-18.2, -12.7, -8.9], "ωB97M(2)": [-19.7, -14.0, -10.0], "CCSD(T)": [-19.3, -13.6, -9.7]}}}}, "simulated_growth": {"about": "Simulated every 25 °C. Growth is the metal's atoms a nm² in the last cycle, and counts from 0.15. It's unlimited, as in chemical vapour deposition, if it's over 30 or if a dose of the precursor by itself still deposits over a quarter as much after 200 to 1,900 s of it, on the shared steps, which lack any traps or routes that this cycle's add. That deposit may then still be changing, by tenfold or more. What one reactant deposits otherwise is named at about that share, and etching is a net loss of the metal. Such rates assume an endless supply of gas. Self-limited growth needn't be saturated, since the cycle may clear the residues that stop a reactant by itself. A window is where growth is self-limited, the metal's share of the deposit is within 9 at.% of the film's, the precursor doesn't go on depositing with its residues, and no foreign solid is named. One is named only if it's favoured at the end of every dose (in unlimited growth, of the precursor's), among the elements and the incomplete set of compounds, nearly all binary, that were calculated. The face also has to hold over one atom a nm² of each of its foreign elements, even if only in whole ligands, so a solid may be favoured within a window too. Of several, the one that gains most for each of its atoms is named, though another may be more stable. Here the precursor by itself gets up to 2,900 s, which end in up to 600 doses of 2 s. All four functionals put every checked deposition from a halide, a carbonyl or RuO4 too far uphill, by about half of its enthalpy's mean size, so a lack of growth, or etching, may be false even where they agree.", "doubt": "Any metal from the precursor by itself grows at this compound face's rates, though it would soon cover the face, so such growth may be false. The precursor's carbon has no sink in the model's main runs, so any that stays shuts the face, and limits the growth by assumption. A lack of deposition by the precursor alone, or a window's upper end, is therefore no sign that it's stable. In the other limit, if its carbon can also become graphite with no barrier, which may be too easy, the precursor alone first goes on depositing at 375 °C in rev-vdW-DF2. Only bare C atoms and chains become graphite, so any other fragments can jam the face, and delay that by over 100 K. ", "rev-vdW-DF2": {"outcomes": {"50 °C": "no growth of CoSi2", "75 °C": "no growth of CoSi2, with solid SiO2 favoured", "100 to 375 °C": "no growth of CoSi2, with solid C favoured", "400 to 500 °C": "self-limited growth, with solid C favoured", "525 °C": "self-limited growth", "550 to 600 °C": "self-limited growth; the precursor by itself deposits more if its residues can form Co3C (which is unstable to its elements at 300 °C, and so stands for an impure film)", "625 to 650 °C": "self-limited growth; a dose converts or removes nearly all of the main solid within reach, so the amounts may depend on that assumed depth; the precursor by itself deposits more if its residues can form Co3C (which is unstable to its elements at 300 °C, and so stands for an impure film)"}, "°C": [100, 150, 200, 250, 300, 350, 400], "Co in a cycle": [0, 0.0086, 0, 0, 0, 0.015, 0.18], "Si in a cycle": [0, 0.0098, 0.018, 0.0052, 0.0063, 0.03, 0.36], "Co from the precursor alone, with no sink for its carbon": [0, 0, 0, 0, 0, 0, 0], "Co from the precursor alone, if its residues can form solids, and its carbon graphite, with no barrier": [0, 0, 0, 0, 0, 0.094, 1.3], "still_changing_in_the_last_cycle": "175 and 225 °C", "C left in broken ligands by its first dose": [17, 15, 12, 11, 13, 15, 18], "at_375_°C_where_the_cycles_give_no_growth": {"left_on_each_nm2": {"Si*": 16, "cyclo[CCCHCHCH]*": 3.5, "SiCl*": 0.099}, "most_limiting_step": "C2H2* → C2H2(g), in the dose and purge of SiH2Cl2. Its barrier on the bare face is 2.49 eV. Made ten times faster both ways, it raises the growth a few cycles later from 0.051 to 0.29, the most of 22 tried that pile up no residue. Over the last 20 of 200 more cycles the mean growth is 0.29 with that haste, and 0.051 without."}}, "r²SCAN+rVV10": {"outcomes": {"50 to 100 °C": "no growth of CoSi2", "125 to 425 °C": "no growth of CoSi2, with solid C favoured", "450 to 525 °C": "self-limited growth, off the film's composition, with solid C favoured", "550 °C": "self-limited growth, with solid C favoured; the precursor by itself deposits more if its residues can form Co3C (which is unstable to its elements at 300 °C, and so stands for an impure film)", "575 to 650 °C": "self-limited growth; the precursor by itself deposits more if its residues can form Co3C (which is unstable to its elements at 300 °C, and so stands for an impure film)"}, "°C": [100, 150, 200, 250, 300, 350, 400], "Co in a cycle": [0, 0, 0, 0, 0, 0.0077, 0.044], "Si in a cycle": [0, 0, 0, 0, 0, 0.022, 0.1], "Co from the precursor alone, with no sink for its carbon": [0, 0, 0, 0, 0, 0, 0], "Co from the precursor alone, if its residues can form solids, and its carbon graphite, with no barrier": [0, 0, 0, 0, 0.0055, 0.22, 2.5], "still_changing_in_the_last_cycle": "175 °C", "C left in broken ligands by its first dose": [11, 12, 16, 19, 24, 22, 19], "at_400_°C_where_the_cycles_give_no_growth": {"left_on_each_nm2": {"SiCl*": 6.7, "cyclo[CCCHCHCH]*": 3.6, "Si*": 1.4, "Cl*": 0.69}, "most_limiting_step": "C2H2* → C2H2(g), in the dose and purge of SiH2Cl2. Its barrier on the bare face is 2.83 eV. Made ten times faster both ways, it raises the growth a few cycles later from 0.044 to 0.15, the most of 22 tried that pile up no residue. Over the last 20 of 200 more cycles the mean growth is 0.16 with that haste, and 0.043 without."}}, "optB88-vdW": {"outcomes": {"50 to 75 °C": "no growth of CoSi2", "100 to 375 °C": "no growth of CoSi2, with solid C favoured", "400 to 450 °C": "self-limited growth, with solid C favoured", "475 to 575 °C": "self-limited growth", "600 to 650 °C": "self-limited growth; the precursor by itself deposits more if its residues can form Co3C (which is unstable to its elements at 300 °C, and so stands for an impure film)"}, "°C": [100, 150, 200, 250, 300, 350, 400], "Co in a cycle": [0, 0.0056, 0.014, 0.058, 0.019, 0.039, 0.4], "Si in a cycle": [0.0059, 0, 0.017, 0.12, 0.037, 0.077, 0.79], "Co from the precursor alone, with no sink for its carbon": [0, 0, 0, 0, 0, 0, 0], "Co from the precursor alone, if its residues can form solids, and its carbon graphite, with no barrier": [0, 0, 0, 0, 0.0053, 0.24, 2.6], "still_changing_in_the_last_cycle": "125, 200 and 275 to 300 °C", "earlier_cycles_that_did_grow_where_the_last_doesn't,_if_ten_or_more": {"150 °C": 11, "250 °C": 11, "275 °C": 11, "300 °C": 15}, "C left in broken ligands by its first dose": [19, 14, 12, 11, 11, 15, 18], "at_375_°C_where_the_cycles_give_no_growth": {"left_on_each_nm2": {"Si*": 16, "cyclo[CCCHCHCH]*": 3.5}, "most_limiting_step": "C2H2* → C2H2(g), in the dose and purge of SiH2Cl2. Its barrier on the bare face is 2.39 eV. Made ten times faster both ways, it raises the growth a few cycles later from 0.12 to 0.7, the most of 18 tried that pile up no residue. Over the last 20 of 200 more cycles the mean growth is 0.7 with that haste, and 0.12 without."}}, "RPBE": {"outcomes": {"50 to 650 °C": "no growth of CoSi2"}, "°C": [100, 150, 200, 250, 300, 350, 400], "Co in a cycle": [0, 0, 0, 0, 0, 0, 0], "Si in a cycle": [0, 0, 0, 0, 0, 0, 0], "Co from the precursor alone, with no sink for its carbon": [0, 0, 0, 0, 0, 0, 0], "Co from the precursor alone, if its residues can form solids, and its carbon graphite, with no barrier": [0, 0, 0, 0, 0, 0, 0], "C left in broken ligands by its first dose": [0, 0, 0, 0, 0, 0, 0], "at_400_°C_where_the_cycles_give_no_growth": {"left_on_each_nm2": {"Si*": 7.3}, "most_limiting_step": "CoCp(CO)2* → Co(CO)2* + (Cp)*, in the dose and purge of CoCp(CO)2. Its barrier on the bare face is 0.81 eV. Made ten times faster both ways, it raises the growth a few cycles later from 8.3e-07 to 5.6e-06, the most of 26 tried that pile up no residue. Over the last 20 of 200 more cycles the mean growth is 5.6e-06 with that haste, and 8.2e-07 without."}}, "rev-vdW-DF2, if every adsorbate crowds every other": {"50 to 75 °C": "no growth of CoSi2", "100 to 350 °C": "no growth of CoSi2, with solid C favoured", "375 to 450 °C": "self-limited growth, off the film's composition, with solid C favoured", "475 to 575 °C": "no growth of CoSi2; the precursor by itself deposits more if its residues can form Co3C (which is unstable to its elements at 300 °C, and so stands for an impure film)", "600 °C": "self-limited growth; the precursor by itself deposits more if its residues can form Co3C (which is unstable to its elements at 300 °C, and so stands for an impure film)", "625 °C": "self-limited growth; a dose converts or removes nearly all of the main solid within reach, so the amounts may depend on that assumed depth; the precursor by itself deposits more if its residues can form Co3C (which is unstable to its elements at 300 °C, and so stands for an impure film)", "650 °C": "self-limited growth, off the film's composition; the precursor by itself deposits more if its residues can form Co3C (which is unstable to its elements at 300 °C, and so stands for an impure film)"}, "rev-vdW-DF2, if a metal atom can join or leave the film with one halogen, as at a kink": {"50 °C": "no growth of CoSi2", "75 °C": "no growth of CoSi2, with solid SiO2 favoured", "100 to 375 °C": "no growth of CoSi2, with solid C favoured", "400 to 500 °C": "self-limited growth, with solid C favoured", "525 °C": "self-limited growth", "550 to 600 °C": "self-limited growth; the precursor by itself deposits more if its residues can form Co3C (which is unstable to its elements at 300 °C, and so stands for an impure film)", "625 to 650 °C": "self-limited growth; a dose converts or removes nearly all of the main solid within reach, so the amounts may depend on that assumed depth; the precursor by itself deposits more if its residues can form Co3C (which is unstable to its elements at 300 °C, and so stands for an impure film)"}}, "one_simulated_cycle": {"about": "Cycle 22 of rev-vdW-DF2's simulation at 400 °C, on each nm². Only the largest amounts are given.", "doses": [{"dose": "CoCp(CO)2", "gases_given_off_less_taken_up": {"CO(g)": 0.36, "CoCp(CO)2(g)": -0.18, "H2(g)": 0.14, "C2H2(g)": 0.045, "HCl(g)": 0.017, "SiCl2(g)": 0.0078}, "left_after_its_purge": {"Si*": 16, "cyclo[CCCHCHCH]*": 3.6}, "change_in_solids": {"CoSi(s)": 0.12, "CoSi2(s)": 0.059}}, {"dose": "SiH2Cl2", "gases_given_off_less_taken_up": {"SiH2Cl2(g)": -5.3, "SiCl2(g)": 4.9, "H2(g)": 4.8, "HCl(g)": 0.69, "C2H2(g)": 0.4}, "left_after_its_purge": {"Si*": 16, "cyclo[CCCHCHCH]*": 3.4, "SiCl*": 0.072}, "change_in_solids": {"CoSi2(s)": 0.12, "CoSi(s)": -0.12}}]}, "simulated_window_up_to_400_°C": {"rev-vdW-DF2": "none", "r²SCAN+rVV10": "none", "optB88-vdW": "none", "RPBE": "none", "agreement": "No functional has one.", "rev-vdW-DF2, if every adsorbate crowds every other": "none", "rev-vdW-DF2, if a metal atom can join or leave the film with one halogen, as at a kink": "none", "self-limited growth, without the window's other conditions": {"rev-vdW-DF2": "400 °C", "r²SCAN+rVV10": "none", "optB88-vdW": "400 °C", "RPBE": "none"}}}